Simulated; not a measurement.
{"formula": "BaCuScS3", "space_group": "Cmcm", "property": "relaxed structure and formation energy", "method": {"name": "r²SCAN", "program": "dft", "known_error": "On compounds other than oxides and halides in our tests, it missed measured formation enthalpies by 0.06 eV per atom and volumes by 1.6% on average. Its competing phases and elements may have used any of our builds. Put on one zero, their energies agreed within 0.13 meV per atom in nine of ten, but about one magnetic run in fifty ended in another state."}, "notes": ["A learned potential took the relaxation's first steps, and DFT finished it. No distortion of lower symmetry was looked for, except any that an order of spins or orbitals brings, so the crystal may be unstable against one.", "The hull is built from a list of measured and predicted phases of these elements, in the same method. Most of those were relaxed by a learned potential and then loosely by DFT, which in a few left the potential's cell as it was.", "In our tests the cohesive energies of 22 transition metals missed by 0.4 eV per atom on average, and a compound carries its elements' errors in proportion.", "A label such as S1 counts that element's sites, in the structure's order.", "The formation energy is relative to bcc Ba, fcc Cu, hcp Sc (ferromagnetic in r²SCAN, unlike the real metal; the moments lower that metal by about 40 meV per Sc atom) and orthorhombic S₈.", "Our list of phases has no other structure of this formula, so none was compared.", "r²SCAN puts Cu's and Ag's filled d levels too high, so such a compound's gap is typically 0.6 to 1.1 eV too narrow, and can close."], "structure": {"cell": {"a": 3.894, "b": 13.446, "c": 9.804}, "sites": [["Ba", "4c", 0, 0.256, 0.25], ["Cu", "4c", 0, 0.5329, 0.25], ["Sc", "4a", 0, 0, 0], ["S", "4c", 0, 0.9375, 0.25], ["S", "8f", 0, 0.3732, 0.5544]], "relaxed_in": "r²SCAN", "before_relaxation": {"source": "a calculated one from the Materials Project", "space_group": "Cmcm", "cell": {"a": 3.911, "b": 13.509, "c": 9.819}, "sites": [["Ba", "4c", 0, 0.2537, 0.25], ["Cu", "4c", 0, 0.5327, 0.25], ["Sc", "4a", 0, 0, 0], ["S", "4c", 0, 0.9359, 0.25], ["S", "8f", 0, 0.3742, 0.5535]]}}, "values": {"formation_energy_eV_per_atom": -1.893, "energy_above_hull_meV_per_atom": 0, "cohesive_energy_eV_per_atom": 5.03, "band_gap_eV": 1.06, "gap_is_direct": false, "least_direct_gap_eV": 1.23, "density_g_per_cm3": 4.43, "volume_Å3_per_atom": 21.39, "magnetic_order": "none", "dimensions_of_bonding": 3, "is_polar": false, "nearest_neighbours_Å": {"Cu–S": 2.3, "Sc–S": 2.59, "Ba–S": 3.12}, "neighbours": {"Ba": "8 S (2 at 3.12, 4 at 3.24 and 2 at 3.38 Å)", "Cu": "4 S (2 at 2.30 and 2 at 2.33 Å) and 4 Sc at 3.16 Å [CuS₄ tetrahedron]", "Sc": "6 S (2 at 2.59 and 4 at 2.64 Å) and 4 Cu at 3.16 Å [ScS₆ octahedron, angles 85 to 95°]", "S1": "2 Cu at 2.33 Å (113° apart), 2 Sc at 2.59 Å and 2 Ba at 3.12 Å", "S2": "1 Cu at 2.30 Å, 2 Sc at 2.64 Å and 3 Ba (2 at 3.24 and 1 at 3.38 Å)"}, "shortest_distances_of_other_pairs_Å": {"Ba–Cu": 3.58, "Ba–Ba": 3.89, "Cu–Cu": 3.89, "Sc–Sc": 3.89}, "lowest_mixture_of_other_formulas": [{"formula": "Ba3Sc2S6", "space_group": "R-3c", "share_of_atoms": 0.524, "formation_energy_eV_per_atom": -2.383, "structure_is_from": "our own calculations"}, {"formula": "CuScS2", "space_group": "P3m1", "share_of_atoms": 0.286, "formation_energy_eV_per_atom": -1.493, "structure_is_from": "the Materials Project"}, {"formula": "BaCu3S3", "space_group": "Pm-3n", "share_of_atoms": 0.167, "formation_energy_eV_per_atom": -0.911, "structure_is_from": "Alexandria"}, {"formula": "Cu", "share_of_atoms": 0.024}], "energy_above_that_mixture_meV_per_atom": -67}, "measured": ["The measured optical gap is 2.06 eV, at an unstated temperature, by diffuse reflectance, on a powder, taken here to be of the form with space group Cmcm (Azarapin et al., European Journal of Inorganic Chemistry, 2021).", "Measured: band gap 2.06 eV (powder, diffuse reflection spectroscopy)."], "notes_on_the_results": {"notes": ["Through its 8 S, Ba shares faces with 2 Ba, edges with 4 Ba, 3 Cu and 6 Sc, and corners with 4 Cu and 4 Sc. Through its 4 S, Cu shares edges with 3 Ba and 4 Sc, and corners with 4 Ba and 2 Cu (Cu–S–Cu 113°). Through its 6 S, Sc shares edges with 6 Ba, 4 Cu and 2 Sc, and corners with 4 Ba and 2 Sc (Sc–S–Sc 142°).", "The relaxed crystal is itself among the listed phases, one from the Materials Project, and the Materials Project or the COD lists a sample in its space group.", "No moments survive from a start with parallel spins.", "The band gap is indirect, from Γ to the zone-boundary point k = (0, 1, 0). The least direct gap lies at the zone-boundary point k = (0, 1, 0). Here k is in the reciprocal axes of the conventional cell."]}, "run_times": {"relaxation_and_ground_state": ["r²SCAN single point, 2 runs (12 atoms): 10 s (160 k-points) and 13 s (48 k-points, spin-polarised) on 4 vCPUs (AMD EPYC).", "r²SCAN relaxation (12 atoms, 48 k-points, 5 steps): 16 s on 4 vCPUs (AMD EPYC).", "r²SCAN single point with band energies, 2 runs (12 atoms, 48 k-points): 11 s (bands at 23 k-points) and 20 s (bands at 86 k-points) on 4 vCPUs (AMD EPYC).", "Together these used 4.7 vCPU-minutes."]}}